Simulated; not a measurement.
{"formula": "Rb3Nb2S11", "space_group": "P2_1/c", "property": "Bader charges", "method": {"name": "r²SCAN+rVV10, with Bader's analysis of the density", "program": "our DFT code", "known_error": "In our tests on over 100 crystals, our DFT code's and VASP's mean charges of an element differed by 0.01 e in the median, and by about 0.3 e at most, in perchlorates, where our DFT code's match a calculation with all the electrons."}, "notes": ["Sites are numbered by element in the order of the structure's list, and are given only where an element's atoms differ by 0.05 e or more.", "A Bader charge is not an oxidation state: in a salt it's usually smaller, and in an alloy it also counts how the atoms share the space.", "Our own script averages the atoms' charges, and gives any maximum of the density on a bond between two like atoms of a non-metal or metalloid to those atoms.", "The remaining notes are on the crystal's structure and ground state.", "The gap in r²SCAN+rVV10 is typically 20 to 30% too narrow, by our tests."], "structure": {"cell": {"a": 11.738, "b": 7.973, "c": 19.13, "beta": 104.83}, "sites": [["Rb", "4e", 0.0051, 0.1707, 0.3414], ["Rb", "4e", 0.2313, 0.1839, 0.1159], ["Rb", "4e", 0.4548, 0.148, 0.356], ["Nb", "4e", 0.1994, 0.7316, 0.995], ["Nb", "4e", 0.2873, 0.6344, 0.3357], ["S", "4e", 0.0038, 0.1254, 0.5151], ["S", "4e", 0.0796, 0.5126, 0.4529], ["S", "4e", 0.1023, 0.7268, 0.8382], ["S", "4e", 0.2002, 0.6069, 0.7763], ["S", "4e", 0.2247, 0.081, 0.762], ["S", "4e", 0.2583, 0.0536, 0.4712], ["S", "4e", 0.2548, 0.0059, 0.9497], ["S", "4e", 0.2623, 0.7359, 0.6137], ["S", "4e", 0.3752, 0.6359, 0.9603], ["S", "4e", 0.4771, 0.7137, 0.3127], ["S", "4e", 0.4885, 0.5618, 0.4027]], "relaxed_in": "r²SCAN+rVV10", "starting_structure": "a measured one from the Crystallography Open Database"}, "values": {"mean_charges_e": {"Rb": 0.85, "Nb": 1.94, "S": -0.58}, "charges_of_unlike_sites_e": {"S1": -0.57, "S2": -0.45, "S3": -0.51, "S4": -0.54, "S5": -0.92, "S6": -0.53, "S7": -0.49, "S8": -0.89, "S9": -0.5, "S10": -0.54, "S11": -0.46}, "mean_basin_volumes_Å3": {"Rb": 28.3, "Nb": 12.2, "S": 29.3}}, "ground_state": {"method": "r²SCAN+rVV10", "program": "our DFT code", "energy_above_hull_meV_per_atom": 0, "magnetic_order": "none"}, "run_times": {"this_property": ["Our DFT code, r²SCAN+rVV10 single point with Bader charges (64 atoms, 32 k-points): 85 s on 16 vCPUs (Intel Xeon)."]}}